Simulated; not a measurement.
{"formula": "CeU3O8", "space_group": "Cmmm", "property": "plasma frequency and Fermi velocity", "method": {"name": "r²SCAN+U (U = 1 eV on Ce and 1 eV on uranium)", "program": "Our DFT code and BoltzTraP2 26.3.1", "known_error": "In our tests on 28 metals, its plasma frequencies missed the measured ones by 13% in the median and were mostly too high, most of all in the magnets Fe and FeSn, at 1.7 and 2.6 times the measured."}, "notes": ["BoltzTraP2 interpolated the bands from 1684 irreducible k-points. The sums over the Fermi surface are at 300 K, without spin–orbit coupling, averaged over magnetic domains. The plasma frequency is Drude's, unscreened. All electrons are taken to have one mean free path λ, which isn't calculated. Correlations that make electrons heavier are left out.", "In reality an actinide's 5f bands are much changed by spin–orbit coupling and by correlation, which are left out, so these figures are only a rough guide wherever those bands reach the Fermi level.", "These figures depend on the U, and this method can leave a real Mott insulator metallic.", "These are the figures of the magnetic order that is given, and can change much with that order.", "Where Ce's 4f states lie at the Fermi level, their correlation can make the real velocity and plasma frequency far lower.", "The remaining notes are on the crystal's structure and ground state.", "The ground state's moments on uranium are the spins alone, without the orbital moments that spin–orbit coupling brings. The real moments on uranium, and their order, may be quite different, or they may vanish.", "r²SCAN+U can choose the wrong magnetic order, or give one to a crystal that really has none."], "caution": "Some of these results are doubtful; see the notes after them.", "structure": {"cell": {"a": 7.729, "b": 10.938, "c": 3.886}, "sites": [["Ce", "2a", 0, 0, 0], ["U", "2b", 0.5, 0, 0], ["U", "4f", 0.25, 0.25, 0.5], ["O", "4j", 0, 0.1354, 0.5], ["O", "4j", 0, 0.3825, 0.5], ["O", "8p", 0.2355, 0.3744, 0]], "relaxed_in": "r²SCAN+U (U = 1 eV on Ce and 1 eV on uranium)", "starting_structure": "a calculated one, made by putting other elements into a structure from the Materials Project or the Crystallography Open Database and relaxing it with the learned potential PET-OMat"}, "values": {"plasma_frequency_eV": 0.27, "rms_fermi_velocity_1e5_m_per_s": 0.85, "resistivity_times_mean_free_path_1e-16_ohm_m2": 619, "lowest_plasma_frequency_eV": 0.18, "highest_plasma_frequency_eV": 0.39, "resistivity_times_mean_free_path_along_best_axis_1e-16_ohm_m2": 306, "resistivity_times_mean_free_path_along_worst_axis_1e-16_ohm_m2": null, "spin_polarisation_of_current_percent": 100}, "ground_state": {"method": "r²SCAN+U", "program": "our DFT code", "energy_above_hull_meV_per_atom": 0, "magnetic_order": "ferromagnetic", "kind_of_order_is_decided_in_this_method": false}, "repeats": [{"of": "a sum over the Fermi surface", "report": ["Where the record gives no value, any figure that this repeat has for it isn't a value either.", "Fermi surface at 300 K, on the structure that our DFT code relaxed, by BoltzTraP2 on VASP's bands in r²SCAN+U without spin–orbit coupling, averaged over magnetic domains.", "The plasma frequency is 0.38 eV along a, 0.19 along b and 0.18 along c, with a root mean square of 0.27. The root-mean-square velocity is 0.83 × 10⁵ m/s.", "With one mean free path for all electrons, the resistivity times that path is 315 × 10⁻¹⁶ Ω m² along a, 1200 along c and 1400 along b, with a harmonic mean of 632. In a table or target, no product counts as more than 999. A larger product is only rough, and the k-mesh's noise can make it far too low.", "The mean plasma frequency is 0.27 eV for the majority spin and 0.00 eV for the minority spin, which add in squares. In this sum the two have 0.05 and 0.00 states per eV and atom. With one relaxation time, the current's spin polarisation is 100%, in favour of the majority spin.", "Each run chooses its own uniform k-mesh, which here has 3,360 points, so part of any difference from another run may be the mesh's.", "A plasma frequency under 0.2 eV may be mostly the k-mesh's noise.", "In reality an actinide's 5f bands are much changed by spin–orbit coupling and by correlation, which are left out, so these figures are only a rough guide wherever those bands reach the Fermi level.", "These figures depend on the U, and this method can leave a real Mott insulator metallic.", "VASP can't search for the lowest filling of the f orbitals, so it was started from the one that our DFT code found, and kept that."], "run_times": {"this_calculation": ["Our DFT code, r²SCAN+U single point, 4 runs (12 atoms, spin-polarised): from 63 s (36 k-points, light settings) to 15 min (54 k-points) on 4 vCPUs (Intel Xeon), summing to 20 min.", "Our DFT code, r²SCAN+U single point, 2 runs (12 atoms, spin-polarised): 3.0 min (588 k-points) and 3.2 min (240 k-points) on 16 vCPUs.", "Our DFT code, r²SCAN+U search for the lowest filling of the orbitals, 2 runs (12 atoms, 16 k-points, spin-polarised, light settings): 72 s to 12 min each on 4 vCPUs (Intel Xeon).", "BoltzTraP2, band interpolation and Boltzmann transport, 3 runs (12 atoms, 3 bands): from 3 s (211 irreducible k-points) to 9 s (1,684 irreducible k-points) on 4 vCPUs (AMD EPYC), summing to 16 s."]}}], "notes_on_the_results": {"notes": ["The plasma frequency is 0.39 eV along a, 0.19 along b and 0.18 along c, with a root mean square of 0.27.", "The resistivity times λ is 306 × 10⁻¹⁶ Ω m² along a, 1200 along c and 1400 along b, with a harmonic mean of 619. A product of over 999 isn't given as a value, since it is only rough, and the k-mesh's noise can make it far too low.", "The mean plasma frequency is 0.27 eV for the majority spin and 0.00 eV for the minority spin, which add in squares. In these sums the two spins have 0.05 and 0.00 states per eV and atom. With one relaxation time, the current's spin polarisation is 100%, in favour of the majority spin.", "A plasma frequency under 0.2 eV may be mostly the k-mesh's noise.", "In this method it has few carriers, whose number rests on a slight overlap of the bands, so these figures are only rough.", "The remaining notes are on the crystal's structure and ground state.", "The magnetic order is undecided, since the lowest states are too close to rank with confidence.", "The gap depends on the order: in r²SCAN+U and on the same k-points, another state, with opposed spins and no net moment, has a gap of 0.32 eV.", "An order of the f orbitals strains the crystal by up to 0.5% and shifts atoms by up to 0.09 Å, which is averaged out in the structure that is given.", "The crystal comes out as a metal with its U, which suits insulators: a U favours moments, and an order of charges or orbitals that would open a gap can be missed.", "Spin–orbit coupling takes the ground state's density of states at the Fermi level from 0.09 to 0.07 per eV per atom."]}, "run_times": {"this_property": ["Our DFT code, r²SCAN+U single point with band energies, 6 runs (12 atoms, 640 k-points, spin-polarised): from 3.4 min (bands at 842 k-points) to 6.5 min (bands at 320 k-points) on 16 vCPUs, summing to 29 min.", "BoltzTraP2, band interpolation and Boltzmann transport, 3 runs (12 atoms, 3 bands): from 3 s (211 irreducible k-points) to 13 s (1,684 irreducible k-points) on 4 vCPUs (AMD EPYC), summing to 20 s.", "Together these used 7.8 vCPU-hours."]}}